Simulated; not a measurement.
{"formula": "TiAl2", "space_group": "Cmmm", "property": "surface energy and work function", "of": {"face": "(0 1 0)", "termination": "Al, with Ti at 0.20 Å beneath it as cut"}, "method": {"name": "r²SCAN on a slab", "program": "dft", "known_error": "In our r²SCAN tests, work functions were 0.2 eV too low on average and up to 0.7 (37 faces of 16 crystals), and five elements' mean surface energies within 21% of measurement; compounds' are untested."}, "notes": ["The surface stress is rough: in our test on one face of a metal, it went from 0.8 to 1.9 N/m with the mesh and the thickness.", "The cut breaks 25.6 Ti–Al (2.87 Å), 12.8 Al–Al (2.71 Å) and 12.8 Ti–Ti (2.99 Å) bonds per nm², for the two new faces together.", "The slab is bare and stoichiometric. A learned potential (PET-OMat) chose its cut and starting positions, from which r²SCAN relaxed it. A reconstruction may have been missed, and no other thickness was tried."], "structure": {"cell": {"a": 3.915, "b": 12.065, "c": 3.992}, "sites": [["Ti", "4i", 0, 0.3436, 0], ["Al", "2a", 0, 0, 0], ["Al", "2c", 0.5, 0, 0.5], ["Al", "4j", 0, 0.1725, 0.5]], "relaxed_in": "r²SCAN", "starting_structure": "a measured one from the Crystallography Open Database", "slab": {"atoms": 18, "thickness_A": 18.1, "surface_cell": {"a": 3.91, "b": 3.99, "gamma": 90.0}}}, "values": {"surface_energy_J_per_m2": 1.7, "work_function_eV": 4.32, "tensile_surface_stress_averaged_over_directions_N_per_m": 2.3, "outer_atoms_move_out_from_slab_middle_A": {"Al": 0.02}}, "ground_state": {"method": "r²SCAN", "program": "dft", "energy_above_hull_meV_per_atom": 0, "magnetic_order": "none"}, "run_times": {"this_property": ["The learned potential PET-OMat, screening and relaxations of candidate slabs, 3 runs (at most 112 atoms): from 23 s (1 face) to 1.9 min (13 faces) on 16 vCPUs (AMD EPYC), summing to 2.9 min.", "r²SCAN relaxation in a fixed cell, 3 runs (cell with vacuum, 4 steps): from 17 s (18 atoms, 100 k-points) to 93 s (30 atoms, 35 k-points) on 16 vCPUs (AMD EPYC), summing to 2.8 min.", "r²SCAN single point, 6 runs: from 4 s (6 atoms, 2,142 k-points) to 67 s (24 atoms, 126 k-points, cell with vacuum) on 16 vCPUs (AMD EPYC), summing to 2.8 min.", "Together these used 2.3 vCPU-hours.", "These runs were for 3 cuts of its faces together."]}}